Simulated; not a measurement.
{"material": "amorphous SiO₂/largely crystalline HfO₂ with an oxide layer of Ho", "family": "dipole layers between amorphous silica and largely crystalline hafnia", "design": {"dopant": "Ho", "codopant": null, "share": 50}, "added_cations_1e14_per_cm2": {"Ho": 7.26}, "method": "Learned potentials made this structure. NEP89 quenched the two films, and PET-MAD relaxed them, and then, with every mass set to 25 u, melted the middle of the stack at 5000 K, held it at 3200 K for 4.5 ps, cooled it to 1400 K in 9 ps and then to 100 K, and relaxed it. r²SCAN in our DFT code at 500 eV (PAW, Γ point, dipole correction) then relaxed it for up to 12 steps, towards 0.12 eV/Å. Atoms tagged 0 stayed where the potentials put them, and those tagged 2 moved as one body. The undoped stacks' and crystalline oxides' values were calculated beforehand in our DFT code, with the same PAW files. A threshold shift is the vacuum step of a blank, which is the same stack with a layer of HfO₂, less this stack's. The learned potential is poor for open 4f shells, so it melted Y in place of Ho, and only the DFT relaxation tells the two apart. There Ho is trivalent, with its 4f electrons held in the core, so their levels are left out of the gap.", "check_against_measurements": "This method missed its check: for six elements, differences between mean shifts were 0.32 V off, where 0.25 was allowed and predicting no change gives 0.44. That supports a large change's direction, and not its size. The other quantities are unchecked. No measured shift was compared for Ho.", "limits": "There is no silicon channel, gate metal or fixed charge, and the layer was put at the interface by hand. The potentials have no explicit long-range electrostatics. PET-MAD's energies favour large dipoles more than r²SCAN's do, so it probably exaggerates differences between layers. The slab's free faces can set its gap. The melt's height is fixed by an assumed volume for each oxide, which the added thickness mostly repeats.", "note": "This is one small glass. Its step scatters from glass to glass by 0.6 to 1.2 V, depending on the layer, so only the mean of many is a prediction. A state's shares are as our DFT code divides it among the atoms, and another division would give other shares.", "caution": "Some of these results are doubtful; see the notes after them.", "zero_of_the_shifts": "The blank only adds HfO₂ to HfO₂, which should shift nothing, yet its vacuum step lies 0.26 ± 0.05 V from that of the stack with no layer, for an unknown cause. So the zero of these shifts is unsure by about that much, and those from the blank were mostly more negative than the measured ones.", "threshold_shift_of_all_cells_V": {"mean": -0.288, "standard_error": 0.065, "cells": 128, "mean_from_the_stack_with_no_layer": -0.023}, "r2SCAN": {"vacuum_step_hafnia_less_silica_eV": -0.155, "slab_gap_eV": 4.79, "highest_filled_state_shares": {"Si": 0.01, "O": 0.95, "Hf": 0.02, "Ho": 0.02}, "lowest_empty_state_shares": {"Si": 0.01, "O": 0.49, "Hf": 0.45, "Ho": 0.05}, "threshold_shift_V": -0.241, "largest_force_left_eV_per_angstrom": 0.053, "dopants": {"Ho": {"effective_coordination_number": 5.33, "oxygen_bond_angstrom": 2.241, "share_of_its_oxygens_on_Si": 0.6, "share_of_its_oxygens_on_Hf": 0.57}}, "Si_O_Si_bridges": 39, "oxygens_on_one_Si": 18, "O_O_bonds": 0}, "structure_from_the_learned_potentials": {"cell_angstrom": [10.5, 10.5, 30.0], "elements": "Si O O Si Si Si Si O O Si Si O Si O O O O O O Si O O Si O O O O Si O Si O Si O O O O O O Si O O O Si O Si O Si Si O Si O Si Si O O Si O O O O O O O Si O Si O O O O O O O O O O Hf O O O O O O Hf Hf O Hf Hf Hf Hf O Hf O O Hf Hf Hf O O O O O O Hf Hf O O O O O O O Hf O O Hf O O O O O Hf O Hf O O O O O O O Hf O Hf O Hf Hf O O O Hf O Hf Hf O Ho O O Ho O O O Ho O O Ho O Ho Ho O Ho Ho O O", "tags": "11100111110010101000110110011010100010101011100001110010100110110111010111121121121111111211121121112122112111212211122121112212122112112111221111111111111111111111", "positions_angstrom": [[5.311, 2.651, 13.581], [4.178, 4.407, 10.518], [4.674, 6.939, 10.17], [3.596, 3.694, 6.478], [5.059, 10.08, 8.298], [7.914, 3.112, 12.025], [3.591, 5.879, 10.698], [6.487, 3.425, 12.799], [8.952, 8.32, 15.298], [2.988, 7.513, 13.07], [6.963, 6.134, 8.065], [6.933, 4.547, 8.356], [8.313, 9.231, 14.036], [4.485, 0.013, 5.087], [7.689, 5.27, 14.941], [4.47, 0.942, 7.601], [3.951, 2.726, 12.709], [0.477, 1.61, 7.745], [4.698, 9.013, 7.15], [1.615, 8.083, 6.936], [3.428, 6.042, 12.347], [10.248, 5.802, 9.215], [4.222, 6.594, 6.43], [7.918, 3.763, 10.547], [8.968, 4.018, 12.866], [10.227, 4.294, 7.087], [6.672, 10.283, 8.464], [4.441, 9.398, 11.125], [1.906, 2.879, 14.628], [5.058, 1.201, 6.084], [8.131, 1.545, 11.886], [3.952, 9.093, 5.686], [9.88, 10.438, 9.526], [4.401, 7.62, 5.15], [2.312, 8.982, 5.727], [0.42, 6.954, 6.864], [1.515, 7.201, 13.596], [8.428, 6.353, 7.362], [4.23, 3.15, 9.513], [5.656, 6.439, 7.173], [0.621, 0.774, 15.188], [4.059, 3.789, 8.025], [3.328, 1.531, 11.797], [3.253, 2.027, 10.254], [7.165, 3.246, 9.236], [4.502, 2.638, 5.634], [7.608, 0.792, 7.565], [0.862, 3.185, 7.562], [8.03, 2.126, 8.437], [6.188, 7.224, 10.709], [3.242, 8.556, 11.82], [0.977, 5.032, 9.961], [9.959, 5.845, 7.603], [2.048, 3.235, 6.461], [8.997, 9.147, 12.607], [10.395, 0.1, 7.998], [7.079, 7.12, 9.368], [1.39, 3.783, 8.988], [3.802, 5.15, 5.829], [4.181, 9.734, 9.58], [4.402, 0.308, 11.916], [8.996, 0.065, 7.136], [1.997, 1.087, 12.658], [8.965, 4.431, 14.424], [0.916, 9.347, 7.737], [1.916, 1.284, 14.294], [5.739, 2.538, 9.607], [6.014, 8.852, 11.138], [6.688, 1.162, 6.249], [2.214, 6.123, 9.935], [2.917, 7.122, 7.345], [6.624, 6.384, 11.951], [9.47, 6.465, 17.591], [10.439, 9.132, 17.392], [9.347, 10.063, 20.245], [6.848, 0.296, 24.913], [8.025, 2.484, 18.87], [1.125, 1.364, 17.833], [8.778, 6.072, 23.273], [6.565, 3.122, 20.228], [4.06, 5.132, 20.201], [10.042, 4.032, 22.531], [6.755, 3.446, 17.518], [8.36, 9.77, 16.793], [10.496, 2.462, 16.527], [7.981, 8.634, 18.51], [2.676, 1.503, 19.27], [7.422, 9.904, 20.147], [0.244, 2.375, 21.519], [5.375, 5.873, 23.782], [6.305, 6.103, 22.033], [5.701, 2.403, 21.981], [10.362, 5.926, 20.008], [3.688, 9.464, 23.741], [5.335, 6.748, 20.308], [10.42, 5.97, 22.006], [7.714, 7.651, 22.566], [1.414, 0.88, 20.747], [8.84, 1.235, 17.232], [6.423, 10.329, 16.495], [6.76, 4.874, 24.756], [2.237, 8.431, 16.035], [0.48, 7.573, 23.036], [5.608, 9.915, 23.722], [9.882, 7.846, 19.079], [6.477, 8.356, 20.98], [7.522, 2.739, 22.823], [4.28, 7.756, 18.823], [8.35, 0.154, 14.835], [3.722, 10.482, 20.74], [2.1, 2.536, 22.657], [1.042, 8.487, 20.175], [2.852, 0.607, 22.485], [6.173, 7.943, 23.893], [3.677, 7.702, 21.4], [2.98, 8.856, 19.844], [1.574, 3.563, 20.022], [6.493, 0.328, 22.105], [4.734, 4.159, 22.759], [3.881, 2.494, 17.91], [3.621, 6.604, 24.284], [2.983, 4.121, 21.645], [9.154, 7.676, 21.108], [1.62, 10.145, 16.722], [8.656, 9.33, 23.184], [10.0, 0.864, 22.628], [6.753, 8.71, 13.932], [9.012, 2.46, 24.862], [1.555, 6.452, 17.747], [1.948, 5.698, 22.25], [4.568, 1.35, 23.309], [0.63, 4.866, 18.511], [4.069, 2.554, 20.582], [8.29, 0.988, 23.743], [9.546, 3.709, 17.855], [10.316, 9.389, 21.914], [8.414, 4.115, 23.958], [9.307, 2.56, 20.28], [3.081, 0.489, 15.131], [6.892, 0.828, 19.011], [2.571, 7.731, 23.04], [1.566, 9.662, 22.789], [5.102, 3.833, 18.959], [3.372, 3.716, 16.172], [1.478, 3.775, 16.999], [8.346, 10.209, 10.902], [4.339, 4.935, 17.398], [10.342, 5.215, 14.761], [3.726, 6.915, 16.754], [2.933, 10.181, 18.261], [0.871, 4.542, 11.465], [2.945, 5.395, 15.204], [0.396, 7.165, 15.839], [5.091, 3.352, 15.029], [8.965, 2.999, 15.21], [7.056, 1.915, 15.783], [5.811, 1.188, 14.038], [5.084, 9.811, 14.892], [6.118, 6.585, 14.037], [5.885, 7.028, 16.186], [1.602, 4.865, 13.432], [7.369, 5.772, 17.163], [6.392, 5.645, 19.079], [4.154, 7.84, 14.145]]}, "structure_after_r2SCAN": {"cell_angstrom": [10.5, 10.5, 30.0], "elements": "Si O O Si Si Si Si O O Si Si O Si O O O O O O Si O O Si O O O O Si O Si O Si O O O O O O Si O O O Si O Si O Si Si O Si O Si Si O O Si O O O O O O O Si O Si O O O O O O O O O O Hf O O O O O O Hf Hf O Hf Hf Hf Hf O Hf O O Hf Hf Hf O O O O O O Hf Hf O O O O O O O Hf O O Hf O O O O O Hf O Hf O O O O O O O Hf O Hf O Hf Hf O O O Hf O Hf Hf O Ho O O Ho O O O Ho O O Ho O Ho Ho O Ho Ho O O", "tags": "11100111110010101000110110011010100010101011100001110010100110110111010111121121121111111211121121112122112111212211122121112212122112112111221111111111111111111111", "positions_angstrom": [[5.522, 2.688, 13.626], [4.281, 4.512, 10.491], [4.704, 7.061, 10.202], [3.596, 3.694, 6.478], [5.059, 10.08, 8.298], [8.101, 3.181, 12.041], [3.64, 5.962, 10.693], [6.697, 3.466, 12.853], [9.196, 8.403, 15.358], [3.198, 7.594, 13.157], [6.963, 6.134, 8.065], [6.933, 4.547, 8.356], [8.576, 9.335, 14.108], [4.485, 0.013, 5.087], [7.93, 5.369, 14.956], [4.47, 0.942, 7.601], [4.166, 2.8, 12.742], [0.477, 1.61, 7.745], [4.698, 9.013, 7.15], [1.615, 8.083, 6.936], [3.498, 6.141, 12.337], [10.288, 5.812, 9.213], [4.222, 6.594, 6.43], [8.009, 3.785, 10.541], [9.152, 4.108, 12.868], [10.227, 4.294, 7.087], [6.672, 10.283, 8.464], [4.574, 9.485, 11.153], [2.13, 2.97, 14.642], [5.058, 1.201, 6.084], [8.352, 1.616, 11.922], [3.952, 9.093, 5.686], [9.893, 10.439, 9.526], [4.401, 7.62, 5.15], [2.312, 8.982, 5.727], [0.42, 6.954, 6.864], [1.741, 7.293, 13.736], [8.428, 6.353, 7.362], [4.283, 3.219, 9.531], [5.656, 6.439, 7.173], [0.861, 0.849, 15.248], [4.059, 3.789, 8.025], [3.497, 1.624, 11.834], [3.304, 2.135, 10.309], [7.208, 3.263, 9.255], [4.502, 2.638, 5.634], [7.608, 0.792, 7.565], [0.862, 3.185, 7.562], [8.03, 2.126, 8.437], [6.236, 7.279, 10.723], [3.411, 8.694, 11.953], [1.04, 5.06, 9.961], [9.959, 5.845, 7.603], [2.048, 3.235, 6.461], [9.251, 9.254, 12.673], [10.395, 0.1, 7.998], [7.091, 7.105, 9.369], [1.39, 3.783, 8.988], [3.802, 5.15, 5.829], [4.221, 9.747, 9.608], [4.607, 0.432, 11.865], [8.996, 0.065, 7.136], [2.203, 1.147, 12.721], [9.197, 4.517, 14.434], [0.916, 9.347, 7.737], [2.146, 1.368, 14.353], [5.779, 2.579, 9.645], [6.141, 8.919, 11.135], [6.688, 1.162, 6.249], [2.279, 6.154, 9.884], [2.917, 7.122, 7.345], [6.659, 6.451, 11.978], [9.73, 6.542, 17.638], [10.696, 9.21, 17.43], [9.638, 10.092, 20.282], [7.143, 0.362, 24.954], [8.284, 2.569, 18.914], [1.379, 1.454, 17.881], [9.073, 6.139, 23.314], [6.842, 3.206, 20.261], [4.366, 5.191, 20.261], [10.337, 4.098, 22.573], [7.02, 3.526, 17.533], [8.604, 9.852, 16.87], [10.736, 2.542, 16.575], [8.25, 8.716, 18.564], [2.95, 1.576, 19.31], [7.705, 9.99, 20.219], [0.526, 2.446, 21.568], [5.67, 5.939, 23.824], [6.585, 6.173, 22.064], [5.984, 2.488, 22.03], [10.677, 6.013, 20.053], [3.983, 9.53, 23.782], [5.623, 6.815, 20.336], [10.714, 6.04, 22.054], [8.009, 7.717, 22.608], [1.717, 0.959, 20.797], [9.077, 1.327, 17.265], [6.668, 10.43, 16.526], [7.055, 4.94, 24.798], [2.519, 8.52, 16.106], [0.775, 7.64, 23.078], [5.903, 9.981, 23.764], [10.155, 7.927, 19.136], [6.773, 8.416, 21.007], [7.817, 2.805, 22.864], [4.541, 7.812, 18.847], [8.612, 0.254, 14.903], [4.025, 10.525, 20.792], [2.395, 2.602, 22.699], [1.33, 8.553, 20.21], [3.147, 0.674, 22.526], [6.468, 8.009, 23.934], [3.969, 7.766, 21.438], [3.266, 8.915, 19.886], [1.85, 3.641, 20.062], [6.788, 0.394, 22.146], [5.029, 4.226, 22.8], [4.134, 2.568, 17.938], [3.916, 6.67, 24.326], [3.267, 4.187, 21.694], [9.45, 7.729, 21.163], [1.873, 10.225, 16.785], [8.951, 9.396, 23.225], [10.295, 0.93, 22.669], [7.006, 8.828, 13.986], [9.307, 2.526, 24.903], [1.818, 6.515, 17.755], [2.243, 5.765, 22.291], [4.863, 1.416, 23.35], [0.895, 4.942, 18.551], [4.354, 2.613, 20.618], [8.585, 1.054, 23.784], [9.8, 3.789, 17.914], [10.614, 9.456, 21.966], [8.709, 4.181, 23.999], [9.59, 2.555, 20.311], [3.331, 0.596, 15.184], [7.181, 0.889, 19.054], [2.866, 7.798, 23.082], [1.861, 9.729, 22.83], [5.369, 3.904, 18.985], [3.611, 3.794, 16.209], [1.717, 3.851, 17.019], [8.476, 10.255, 11.012], [4.548, 5.008, 17.456], [10.569, 5.318, 14.764], [3.996, 6.975, 16.783], [3.183, 10.258, 18.318], [1.024, 4.635, 11.494], [3.214, 5.463, 15.22], [0.657, 7.254, 15.905], [5.32, 3.371, 15.084], [9.206, 3.094, 15.238], [7.313, 1.981, 15.804], [6.025, 1.218, 14.069], [5.315, 9.882, 14.975], [6.41, 6.734, 14.102], [6.149, 7.092, 16.248], [1.806, 4.96, 13.47], [7.645, 5.825, 17.192], [6.664, 5.718, 19.086], [4.422, 7.88, 14.187]]}, "notes_on_the_results": {"known_limit": "Where our DFT code holds a lanthanide's 4f shell in the core, it uses pslibrary's PAW files with an added f projector. That projector was set by agreement with VASP, so a repeat in VASP isn't wholly independent. "}, "run_times": ["melt and quench of 2 cells with the learned potential PET-MAD, 64 runs (164 atoms): 2,412 to 5,199 s each on 4 vCPUs (AMD EPYC, Intel Xeon).", "r²SCAN relaxation in our DFT code, 128 runs (164 atoms): 117 to 1,041 s each on 16 vCPUs (AMD EPYC, Intel Xeon).", "HSE06 single point in our DFT code, 4 runs (164 atoms): 493 to 879 s each on 16 vCPUs (AMD EPYC, Intel Xeon)."]}